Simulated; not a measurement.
{"formula": "CaSn2S4", "space_group": "Pnma", "property": "relaxed structure and formation energy", "method": {"name": "r²SCAN+rVV10", "program": "dft"}, "notes": ["A learned potential took the relaxation's first steps, and DFT finished it. No distortion of lower symmetry was looked for, except any that an order of spins or orbitals brings, so the crystal may be unstable against one.", "The values with spin–orbit coupling rest on a further run, with no atom moved. All the others leave it out.", "The hull is built from a list of measured and predicted phases of these elements, in the same method. Most of those were relaxed by a learned potential and then loosely by DFT, which in a few left the potential's cell as it was.", "A label such as Sn1 counts that element's sites, in the structure's order.", "The formation energy is relative to fcc Ca, grey Sn and orthorhombic S₈.", "Our list of phases has no other structure of this formula, so none was compared.", "The gap in r²SCAN+rVV10 is typically 20 to 30% too narrow, by our tests."], "values": {"formation_energy_eV_per_atom": -1.004, "energy_above_hull_meV_per_atom": 79, "cohesive_energy_eV_per_atom": 4.07, "band_gap_eV": 1.46, "gap_is_direct": false, "least_direct_gap_eV": 1.68, "density_g_per_cm3": 3.56, "volume_Å3_per_atom": 27.07, "magnetic_order": "none", "formation_energy_with_spin_orbit_eV_per_atom": -0.998, "band_gap_with_spin_orbit_eV": 1.45, "least_direct_gap_with_spin_orbit_eV": 1.67, "dimensions_of_bonding": 3, "is_polar": false, "nearest_neighbours_Å": {"Sn–S": 2.37, "Ca–S": 2.78}, "neighbours": {"Ca": "6 S (1 at 2.78, 3 at 2.84 and 2 at 2.88 Å) [CaS₆ octahedron, angles 80 to 103°]", "Sn1": "6 S (2 at 2.88, 2 at 2.89 and 2 at 2.93 Å) [SnS₆ octahedron, angles 81 to 99°]", "Sn2": "4 S (1 at 2.37 and 3 at 2.41 Å) [SnS₄ tetrahedron, angles 101 to 118°]", "S1": "3 Sn (1 at 2.41 and 2 at 2.89 Å) and 1 Ca at 2.78 Å", "S2": "3 Sn (1 at 2.37 and 2 at 2.88 Å) and 1 Ca at 2.84 Å", "S3": "2 Sn at 2.41 and 2.93 Å and 2 Ca at 2.84 and 2.88 Å"}, "shortest_distances_of_other_pairs_Å": {"Sn–Sn": 3.69, "Ca–Sn": 3.75}, "lowest_mixture_of_other_formulas": [{"formula": "Sn2S3", "space_group": "Pnma", "share_of_atoms": 0.714, "formation_energy_eV_per_atom": -0.523, "structure_is_from": "the Materials Project"}, {"formula": "CaS", "space_group": "Fm-3m", "share_of_atoms": 0.286, "formation_energy_eV_per_atom": -2.485, "structure_is_from": "the Materials Project"}], "energy_above_that_mixture_meV_per_atom": 79}, "structure": {"cell": {"a": 13.993, "b": 8.152, "c": 6.644}, "sites": [["Ca", "4c", 0.2277, 0.25, 0.488], ["Sn", "4a", 0, 0, 0], ["Sn", "4c", 0.4026, 0.25, 0.9151], ["S", "4c", 0.0626, 0.25, 0.7213], ["S", "4c", 0.4027, 0.25, 0.2725], ["S", "8d", 0.1734, 0.5225, 0.247]], "relaxed_in": "r²SCAN+rVV10", "before_relaxation": {"source": "a calculated one from the Open Quantum Materials Database", "space_group": "Pnma", "cell": {"a": 14.115, "b": 8.255, "c": 6.697}, "sites": [["Ca", "4c", 0.2281, 0.25, 0.4896], ["Sn", "4a", 0, 0, 0], ["Sn", "4c", 0.4033, 0.25, 0.9162], ["S", "4c", 0.0629, 0.25, 0.7222], ["S", "4c", 0.4025, 0.25, 0.2748], ["S", "8d", 0.1732, 0.5234, 0.2486]]}}, "notes_on_the_results": {"notes": ["Through its 6 S, Ca shares edges with 3 Sn, and corners with 4 Ca (Ca–S–Ca 135°) and 8 Sn. Through its 6 S, Sn1 shares edges with 2 Ca and 4 Sn, and corners with 4 Ca and 2 Sn (Sn–S–Sn 122°). Through its 4 S, Sn2 shares edges with 1 Ca and 2 Sn, and corners with 4 Ca and 2 Sn (Sn–S–Sn 122°).", "No moments survive from a start with parallel spins.", "The band gap is indirect, from a point near k = (0, 0.43, 0.34) to a point near k = (0.07, 0, 0.3). The least direct gap lies at a point near k = (0.19, 0.07, 0.25). Here k is in the reciprocal axes of the conventional cell."], "on_the_method": {"known_error": "On compounds with a large volume per atom in our tests, it missed measured formation enthalpies by 0.06 eV per atom and volumes by 1.7% on average. Its competing phases and elements may have used any of our builds. Put on one zero, their energies agreed within 0.13 meV per atom in nine of ten, but about one magnetic run in fifty ended in another state."}}, "run_times": {"relaxation_and_ground_state": ["The learned potential PET-MAD, first guess at the structure, which DFT may not use (28 atoms): 14 s on 4 vCPUs (AMD EPYC).", "r²SCAN+rVV10 single point, 2 runs (28 atoms): 15 s (18 k-points, spin-polarised) and 16 s (48 k-points) on 16 vCPUs (AMD EPYC).", "r²SCAN+rVV10 single point (28 atoms, 8 k-points): 15 s on 4 vCPUs (AMD EPYC).", "r²SCAN+rVV10 relaxation (28 atoms, 18 k-points, 6 steps): 16 s on 16 vCPUs (AMD EPYC).", "r²SCAN+rVV10 single point with band energies, 3 runs (28 atoms, 18 k-points): from 23 s (bands at 55 k-points) to 50 s (bands at 81 k-points) on 16 vCPUs (AMD EPYC), summing to 1.7 min.", "r²SCAN+rVV10+SOC single point with band energies (28 atoms, 8 k-points, bands at 16 k-points): 28 s on 16 vCPUs (AMD EPYC).", "Together these used 49 vCPU-minutes."]}}